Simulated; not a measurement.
{"formula": "Li3NpAs2", "space_group": "P-3m1", "property": "magnetic ground state among collinear orders", "method": {"name": "r²SCAN", "program": "dft", "known_error": "On compounds of Ce, Yb and the actinides in our tests, it told rightly whether a magnet has a net moment or is an antiferromagnet in 29 of 41, and gave moments to 30 of 43 that have no magnetic order."}, "notes": ["The moments are spins alone, and a site's is that within a sphere whose radius is about 0.4 of its atom's shortest bond.", "The values with spin–orbit coupling rest on a further run, with no atom moved and the spins started along c. All the others leave it out. A small change in an actinide's spin doesn't show that the coupling matters little.", "The polarisation is averaged over about 0.1 eV.", "A partly filled 5f shell has several states in r²SCAN, and a calculation can end in one that is up to 0.1 eV per atom above the lowest, with another gap and another ranking of the magnetic orders. In our tests, r²SCAN's volumes for metals with moments on uranium, plutonium or americium ran from 6% too small to 15% too large.", "The moments on neptunium are the spins alone, without the orbital moment, which opposes the spin and is usually as large or larger. The real moments on neptunium, and their order, may be quite different, and in many such metals they vanish.", "r²SCAN can give a metal moments that are too large, or that the real one lacks, and can choose the wrong order."], "caution": "Some of these results are doubtful; see the notes after them.", "values": {"magnetic_order": "ferromagnetic", "kind_of_order_is_decided_in_this_method": false, "net_moment_μB_per_formula_unit": 4.0, "magnetisation_T": 0.43, "site_moments_μB": {"Np": 3.74, "As": -0.06}, "spin_polarisation_at_fermi_level_percent": 100, "whole_band_gap_of_the_insulating_spin_eV": 1.4, "with_spin_orbit": {"sizes_of_spin_moments_μB": {"Np": 3.62}, "net_spin_moment_μB_per_formula_unit": 3.87}, "without_it_on_the_same_k_points": {"sizes_of_spin_moments_μB": {"Np": 3.74}, "net_spin_moment_μB_per_formula_unit": 4.0}, "list_of_orders": [{"order": "parallel spins", "energy_meV_per_magnetic_atom": 0}, {"order": "spins opposed in none of the Np–Np pairs at 4.27 Å, all at 6.89 Å and none at 7.40 Å", "energy_meV_per_magnetic_atom": 2.9}, {"order": "spins opposed in 1/3 of the Np–Np pairs at 4.27 Å, none at 6.89 Å and 2/3 at 7.40 Å", "energy_meV_per_magnetic_atom": 21}, {"order": "spins opposed in 2/3 of the Np–Np pairs at 4.27 Å, all at 6.89 Å and 2/3 at 7.40 Å", "energy_meV_per_magnetic_atom": 30}]}, "structure": {"cell": {"a": 4.272, "c": 6.888}, "sites": [["Li", "1a", 0, 0, 0], ["Li", "2d", "1/3", "2/3", 0.1435], ["Np", "1b", 0, 0, 0.5], ["As", "2d", "1/3", "2/3", 0.7545]], "relaxed_in": "r²SCAN", "starting_structure": "a calculated one from the Open Quantum Materials Database"}, "ground_state": {"method": "r²SCAN", "program": "dft", "energy_above_hull_meV_per_atom": 0}, "notes_on_the_results": {"notes": ["By their coarse meshes of k-points, the list's energies can be several meV off.", "The magnetic order is undecided, since the lowest states are too close to rank with confidence. One of them has opposed spins and no net moment, and the values are for another.", "This is the lowest state found from seven collinear starts. The list's distances and energies, per Np, are from rougher runs with fewer k-points, on the structure relaxed from parallel spins. With the full k-points, and relaxed only where that promised a gain, the best other state lies 2.5 meV per Np higher. The list leaves out further states, from +30 up.", "It is a half-metal, with its gap in the minority spin. DFT can miss strong correlation in the 5f bands of neptunium, so the real states at the Fermi level may be quite different."]}}